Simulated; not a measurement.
{"formula": "La2NiPt3Sb4", "space_group": "P-4m2", "property": "plasma frequency and Fermi velocity", "method": {"name": "r²SCAN", "program": "The DFT code and BoltzTraP2 26.3.1", "known_error": "In our tests on 28 metals, its plasma frequencies missed the measured ones by 13% in the median and were mostly too high, most of all in the magnets Fe and FeSn, at 1.7 and 2.6 times the measured."}, "notes": ["BoltzTraP2 interpolated the bands from 1470 irreducible k-points. The sums over the Fermi surface are at 300 K, without spin–orbit coupling. The plasma frequency is Drude's, unscreened. All electrons are taken to have one mean free path λ, which isn't calculated. Correlations that make electrons heavier are left out."], "structure": {"cell": {"a": 4.633, "c": 10.477}, "sites": [["La", "2g", 0, 0.5, 0.235], ["Ni", "1a", 0, 0, 0], ["Pt", "1b", 0.5, 0.5, 0], ["Pt", "2g", 0, 0.5, 0.6279], ["Sb", "1c", 0.5, 0.5, 0.5], ["Sb", "1d", 0, 0, 0.5], ["Sb", "2g", 0, 0.5, 0.8779]], "relaxed_in": "r²SCAN", "starting_structure": "a calculated one from the Alexandria database"}, "values": {"plasma_frequency_eV": 3.56, "rms_fermi_velocity_1e5_m_per_s": 5.74, "resistivity_times_mean_free_path_1e-16_ohm_m2": 24.0, "lowest_plasma_frequency_eV": 2.52, "highest_plasma_frequency_eV": 3.98, "resistivity_times_mean_free_path_along_best_axis_1e-16_ohm_m2": 19.2, "resistivity_times_mean_free_path_along_worst_axis_1e-16_ohm_m2": 47.5}, "ground_state": {"method": "r²SCAN", "program": "dft", "energy_above_hull_meV_per_atom": 54, "magnetic_order": "none"}, "notes_on_the_results": {"notes": ["The plasma frequency is 3.98 eV in the ab plane and 2.52 along c, with a root mean square of 3.56. On their own k-mesh, these sums have 0.33 states per eV and atom at the Fermi level.", "The resistivity times λ is 19.2 × 10⁻¹⁶ Ω m² in the ab plane and 47.5 along c, with a harmonic mean of 24.0."]}, "run_times": {"this_property": ["r²SCAN single point with band energies (10 atoms, 196 k-points, bands at 40 k-points): 28 s on 4 vCPUs (AMD EPYC).", "r²SCAN single point with band energies, 9 runs (10 atoms, 196 k-points): from 9 s (bands at 105 k-points) to 54 s (bands at 735 k-points) on 16 vCPUs (AMD EPYC), summing to 4.8 min.", "BoltzTraP2, band interpolation and Boltzmann transport, 5 runs (10 atoms, 6 bands): from 4 s (40 irreducible k-points) to 18 s (1,470 irreducible k-points) on 4 vCPUs (AMD EPYC), summing to 39 s.", "Together these used 82 vCPU-minutes."]}}